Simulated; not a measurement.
{"series": "Permittivity and gap: perovskite CaTiO₃ with 2 M for Ca and 1 O vacancy in 8 formula units, in the lowest arrangement found, stress-free", "what_changes": "M", "about": "These values are gathered from the members' own records, and the series may have further members that aren't given here. A pair of members is compared in the methods that have both. The methods disagree on it if two put it in opposite orders, each by more than any stated margin, and it's otherwise too close to tell if one is within that margin. Signs are counted likewise. A percentage is null where the mean size is within the margin. Agreement between methods doesn't show that they're right.", "quantities": [{"quantity": "1000 over the mean static permittivity", "methods_and_checks": ["DFT in VASP at 0 K, in small ordered cells, from structures that the learned potential PET-MAD proposed. Each functional has its own relaxations. A ferroelectric cell's permittivity is that of one frozen domain. So a dopant or strain that makes it more polar can lower it here, and yet raise it at room temperature, by bringing the Curie point nearer. No such permittivity has a check against measurements. Of the checks against measurements that bear on such cells, r²SCAN+rVV10 passed 2 and missed 3, as the members' records say. It missed the check of changes with doping and alloying. A doped cell is one arrangement in one shape of cell, either of which can decide the sign of a change. Undoped CaTiO₃'s permittivity in r²SCAN+rVV10 is about 290 to 590 along its axes, against a measured 170 at room temperature (quoted by Železný and others)."], "members": [{"member": "K", "note": "As the cell repeats, its added K atoms form endless rows of sites under 4 Å apart. By formal charges, its ions' shifts give a polarisation in µC/cm² of 11.2 in r²SCAN+rVV10, 14.3 in PBEsol and 10.4 in the LDA. Its own record lists a doubt.", "r²SCAN+rVV10": 4.1, "PBEsol": 3.4, "LDA": 8.7}, {"member": "Na", "note": "By formal charges, its ions' shifts give a polarisation in µC/cm² of 13.8 in r²SCAN+rVV10, 15.3 in PBEsol and 11.7 in the LDA. Its own record lists a doubt.", "r²SCAN+rVV10": 10.2, "PBEsol": 10.6, "LDA": 9.4}], "agreement": {"margin": 0.3, "all methods": {"on_each_member's_sign": {"agree": 2, "disagree": 0}, "on_each_pair's_order": {"agree": 1, "disagree": 0}}, "PBEsol against r²SCAN+rVV10": {"on_each_member's_sign": {"agree": 2, "disagree": 0}, "on_each_pair's_order": {"agree": 1, "disagree": 0}, "mean_difference": -0.15, "mean_absolute_difference_as_percent_of_the_mean_size": 7.7, "mean_absolute_difference_in_changes_between_members_as_percent_of_their_mean_size": 18.0}, "LDA against r²SCAN+rVV10": {"on_each_member's_sign": {"agree": 2, "disagree": 0}, "on_each_pair's_order": {"agree": 1, "disagree": 0}, "mean_difference": 1.9, "mean_absolute_difference_as_percent_of_the_mean_size": 37.8, "mean_absolute_difference_in_changes_between_members_as_percent_of_their_mean_size": 88.5}}}, {"quantity": "the permittivity between fields of ±1 MV/cm along the most polarisable axis", "methods_and_checks": ["DFT in VASP at 0 K, in small ordered cells, from structures that the learned potential PET-MAD proposed. Each functional has its own relaxations. Of the checks against measurements that bear on such cells, r²SCAN+rVV10 passed none and missed 1, as the members' records say. A doped cell is one arrangement in one shape of cell, either of which can decide the sign of a change."], "members": [{"member": "K", "note": "As the cell repeats, its added K atoms form endless rows of sites under 4 Å apart. Its own record lists a doubt.", "r²SCAN+rVV10": 156.0, "PBEsol": 160.0, "LDA": 119.0}, {"member": "Na", "note": "The field switches it in every functional. Its own record lists a doubt.", "r²SCAN+rVV10": 154.0, "PBEsol": 169.0, "LDA": 128.0}], "agreement": {"margin": 3.8, "all methods": {"on_each_member's_sign": {"agree": 2, "disagree": 0}, "on_each_pair's_order": {"agree": 0, "disagree": 0, "too_close_to_tell": 1}}, "PBEsol against r²SCAN+rVV10": {"on_each_member's_sign": {"agree": 2, "disagree": 0}, "on_each_pair's_order": {"agree": 0, "disagree": 0, "too_close_to_tell": 1}, "mean_difference": 9.5, "mean_absolute_difference_as_percent_of_the_mean_size": 6.1, "mean_absolute_difference_in_changes_between_members_as_percent_of_their_mean_size": null}, "LDA against r²SCAN+rVV10": {"on_each_member's_sign": {"agree": 2, "disagree": 0}, "on_each_pair's_order": {"agree": 0, "disagree": 0, "too_close_to_tell": 1}, "mean_difference": -31.5, "mean_absolute_difference_as_percent_of_the_mean_size": 20.3, "mean_absolute_difference_in_changes_between_members_as_percent_of_their_mean_size": null}}}, {"quantity": "the gap, in eV", "methods_and_checks": ["DFT in VASP at 0 K, in small ordered cells, from structures that the learned potential PET-MAD proposed. Each functional has its own relaxations, but for the hybrids and any G₀W₀, which are on the r²SCAN+rVV10 structures. Of the checks against measurements that bear on such cells, HSE06 passed 1 and missed none, as the members' records say. A doped cell is one arrangement in one shape of cell, either of which can decide the sign of a change."], "members": [{"member": "K", "note": "As the cell repeats, its added K atoms form endless rows of sites under 4 Å apart. Its own record lists a doubt.", "r²SCAN+rVV10": 2.73, "PBEsol": 2.38, "LDA": 2.35, "HSE06": 3.89, "dielectric-dependent hybrid": 3.86}, {"member": "Na", "note": "Its own record lists a doubt.", "r²SCAN+rVV10": 2.76, "PBEsol": 2.36, "LDA": 2.37, "HSE06": 3.93, "dielectric-dependent hybrid": 3.96}], "agreement": {"margin": 0.02, "all methods": {"on_each_member's_sign": {"agree": 2, "disagree": 0}, "on_each_pair's_order": {"agree": 0, "disagree": 0, "too_close_to_tell": 1}}, "PBEsol against r²SCAN+rVV10": {"on_each_member's_sign": {"agree": 2, "disagree": 0}, "on_each_pair's_order": {"agree": 0, "disagree": 0, "too_close_to_tell": 1}, "mean_difference": -0.375, "mean_absolute_difference_as_percent_of_the_mean_size": 13.7, "mean_absolute_difference_in_changes_between_members_as_percent_of_their_mean_size": 166.7}, "LDA against r²SCAN+rVV10": {"on_each_member's_sign": {"agree": 2, "disagree": 0}, "on_each_pair's_order": {"agree": 0, "disagree": 0, "too_close_to_tell": 1}, "mean_difference": -0.385, "mean_absolute_difference_as_percent_of_the_mean_size": 14.0, "mean_absolute_difference_in_changes_between_members_as_percent_of_their_mean_size": 33.3}, "HSE06 against r²SCAN+rVV10": {"on_each_member's_sign": {"agree": 2, "disagree": 0}, "on_each_pair's_order": {"agree": 1, "disagree": 0}, "mean_difference": 1.17, "mean_absolute_difference_as_percent_of_the_mean_size": 42.4, "mean_absolute_difference_in_changes_between_members_as_percent_of_their_mean_size": 33.3}, "dielectric-dependent hybrid against r²SCAN+rVV10": {"on_each_member's_sign": {"agree": 2, "disagree": 0}, "on_each_pair's_order": {"agree": 1, "disagree": 0}, "mean_difference": 1.17, "mean_absolute_difference_as_percent_of_the_mean_size": 42.4, "mean_absolute_difference_in_changes_between_members_as_percent_of_their_mean_size": 233.3}}}]}